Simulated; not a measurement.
{"material": "amorphous SiO₂/largely crystalline HfO₂ with an oxide layer of Sm, at 3.6×10¹⁴ cations/cm²", "family": "thinner and thicker dipole layers between amorphous silica and largely crystalline hafnia", "design": {"dopant": "Sm", "codopant": null, "share": 50, "cations": 4}, "added_cations_1e14_per_cm2": {"Sm": 3.63}, "method": "Learned potentials made this structure. NEP89 quenched the two films, and PET-MAD relaxed them, and then, with every mass set to 25 u, melted the middle of the stack at 5000 K, held it at 3200 K for 4.5 ps, cooled it to 1400 K in 9 ps and then to 100 K, and relaxed it. r²SCAN in our DFT code at 500 eV (PAW, Γ point, dipole correction) then relaxed it for up to 12 steps, towards 0.12 eV/Å. Atoms tagged 0 stayed where the potentials put them, and those tagged 2 moved as one body. The undoped stacks' and crystalline oxides' values were calculated beforehand in our DFT code, with the same PAW files. A threshold shift is the vacuum step of a blank, which is the same stack with a layer of HfO₂, less this stack's. The learned potential is poor for open 4f shells, so it melted Y in place of Sm, and only the DFT relaxation tells the two apart. There Sm is trivalent, with its 4f electrons held in the core, so their levels are left out of the gap. The blank's layer has as many cations as this one. What HSE06 adds to the blank is taken from a blank with eight. No cell was tested for whether bonds still join the silica to the hafnia.", "check_against_measurements": "At this dose the method failed its check. With La, Al and Y, mean shifts from the blank were 0.165 V off, where predicting no shift gives 0.166, though the three came out in the measured order. From the stack with no layer, which wasn't the check's zero, they were 0.05 V off. The measured values were interpolated or scaled from other doses, and the other elements and quantities are unchecked at this one. No measured shift was compared for Sm.", "limits": "There is no silicon channel, gate metal or fixed charge, and the layer was put at the interface by hand. The potentials have no explicit long-range electrostatics. PET-MAD's energies favour large dipoles more than r²SCAN's do, so it probably exaggerates differences between layers. The slab's free faces can set its gap. The melt's height is fixed by an assumed volume for each oxide, which the added thickness mostly repeats.", "note": "This is one small glass. Its step scatters from glass to glass by 0.6 to 1.2 V, depending on the layer, so only the mean of many is a prediction. A state's shares are as our DFT code divides it among the atoms, and another division would give other shares.", "caution": "Some of these results are doubtful; see the notes after them.", "zero_of_the_shifts": "The blank only adds HfO₂ to HfO₂, which should shift nothing, yet its vacuum step lies 0.21 ± 0.05 V from that of the stack with no layer, for an unknown cause. So the zero of these shifts is unsure by about that much, and those from the blank were mostly more negative than the measured ones.", "threshold_shift_of_all_cells_V": {"mean": -0.344, "standard_error": 0.074, "cells": 128, "mean_from_the_stack_with_no_layer": -0.13}, "r2SCAN": {"vacuum_step_hafnia_less_silica_eV": 0.338, "slab_gap_eV": 3.547, "highest_filled_state_shares": {"Si": 0.0, "O": 0.96, "Hf": 0.03, "Sm": 0.01}, "lowest_empty_state_shares": {"Si": 0.21, "O": 0.66, "Hf": 0.03, "Sm": 0.1}, "threshold_shift_V": -1.598, "largest_force_left_eV_per_angstrom": 0.314, "dopants": {"Sm": {"effective_coordination_number": 5.39, "oxygen_bond_angstrom": 2.318, "share_of_its_oxygens_on_Si": 0.48, "share_of_its_oxygens_on_Hf": 0.83}}, "Si_O_Si_bridges": 40, "oxygens_on_one_Si": 15, "O_O_bonds": 0}, "structure_from_the_learned_potentials": {"cell_angstrom": [10.5, 10.5, 28.0], "elements": "Si O Si O O O O O O Si O O O O Si Si O Si O Si O O O O Si O Si Si O O Si O O Si Si Si O O O Si O Si O O O Si Si Si Si O O O O O O O O O O O Si Si O O Si O O Si O O O O O O O Hf Hf O O Hf O O O Hf O O Hf O Hf O O Hf O Hf O O Hf Hf O O Hf O O Hf O O O O Hf Hf Hf O O O O O Hf O Hf O O O O O O O O Hf Hf O O O Hf Hf Hf O O O O O O Hf Hf O Sm Sm O O O Sm O O Sm O", "tags": "0001010000110101000111100111100111110110010100100001100100011101111000111121211111212121212121111122121121212222111221222221121112212212122212221111111111", "positions_angstrom": [[9.522, 5.212, 6.433], [1.116, 10.161, 7.644], [8.882, 2.516, 6.427], [2.732, 9.499, 11.807], [2.77, 6.05, 5.601], [8.154, 2.148, 12.292], [8.828, 3.955, 5.65], [6.67, 3.954, 8.999], [2.35, 8.626, 5.719], [1.227, 9.735, 6.054], [1.83, 9.375, 14.657], [9.827, 5.793, 12.615], [7.623, 1.512, 6.16], [4.178, 8.325, 10.004], [9.323, 7.994, 6.373], [3.365, 4.439, 9.192], [2.025, 3.406, 5.339], [4.542, 7.228, 8.884], [2.175, 1.933, 7.389], [3.574, 3.234, 15.196], [9.152, 1.473, 10.075], [1.075, 1.868, 9.676], [2.616, 2.017, 11.962], [5.944, 7.46, 8.065], [6.15, 8.318, 6.685], [4.738, 4.078, 14.454], [9.032, 5.768, 11.247], [10.382, 8.013, 9.427], [2.792, 0.025, 9.359], [8.635, 5.38, 7.801], [1.447, 2.0, 5.932], [7.366, 10.403, 10.857], [6.003, 2.119, 10.95], [0.608, 8.389, 15.216], [9.27, 2.598, 11.208], [1.649, 2.745, 10.955], [1.71, 0.561, 5.211], [4.236, 3.101, 9.389], [6.943, 8.349, 13.371], [3.375, 7.465, 6.169], [9.518, 6.581, 5.591], [6.909, 1.11, 11.862], [7.717, 8.217, 6.265], [4.308, 5.737, 9.529], [3.365, 7.484, 7.795], [2.111, 4.739, 6.315], [2.761, 9.152, 10.265], [8.258, 4.146, 8.776], [6.875, 0.624, 7.326], [3.033, 4.495, 7.61], [9.944, 7.774, 7.879], [6.22, 0.433, 13.149], [0.204, 2.981, 11.752], [5.924, 9.937, 6.778], [8.842, 2.826, 8.024], [9.608, 9.335, 9.987], [4.935, 7.755, 5.714], [0.576, 4.932, 6.813], [10.242, 9.147, 5.685], [1.444, 8.213, 9.788], [8.542, 10.498, 9.74], [5.746, 2.651, 9.434], [5.98, 1.523, 8.318], [9.732, 6.688, 10.132], [6.399, 9.61, 14.208], [8.897, 4.168, 10.371], [9.819, 8.255, 14.311], [1.67, 0.915, 8.542], [10.326, 1.927, 6.055], [8.086, 10.448, 8.171], [2.148, 4.173, 10.252], [4.845, 9.462, 14.817], [8.512, 6.428, 19.148], [3.018, 9.092, 17.01], [1.439, 4.703, 22.784], [1.427, 10.403, 17.601], [8.444, 6.148, 21.254], [7.39, 9.911, 15.46], [5.171, 8.928, 18.325], [10.276, 7.623, 18.544], [7.463, 5.784, 14.652], [10.195, 1.012, 17.129], [6.687, 2.312, 20.778], [10.169, 2.572, 18.579], [1.432, 2.259, 22.722], [1.487, 7.014, 15.373], [3.188, 3.555, 22.361], [1.523, 6.472, 18.913], [6.689, 3.562, 22.365], [9.851, 3.769, 16.906], [4.942, 9.953, 22.781], [3.203, 2.598, 18.682], [10.186, 7.555, 20.763], [3.374, 7.84, 15.239], [8.429, 1.143, 19.049], [8.38, 8.902, 18.272], [8.393, 0.065, 17.157], [5.095, 5.118, 17.525], [6.692, 10.282, 20.968], [8.445, 9.96, 22.779], [6.665, 2.516, 18.695], [3.192, 5.026, 20.969], [1.408, 8.959, 18.976], [6.707, 7.773, 18.706], [10.189, 10.281, 20.957], [6.693, 3.917, 17.144], [3.187, 2.305, 20.773], [9.954, 6.36, 17.039], [4.942, 0.896, 21.259], [10.192, 8.809, 22.347], [1.44, 0.893, 21.246], [10.181, 2.309, 20.767], [2.922, 1.19, 17.284], [4.898, 6.458, 19.151], [2.058, 3.729, 14.997], [8.44, 2.267, 22.73], [4.942, 6.144, 21.257], [4.928, 1.244, 19.076], [3.193, 8.807, 22.351], [6.702, 7.56, 20.772], [3.196, 7.553, 20.768], [3.194, 10.278, 20.96], [4.936, 4.705, 22.789], [1.462, 3.637, 18.474], [3.656, 6.557, 16.872], [1.442, 7.512, 22.716], [4.931, 3.797, 19.039], [8.454, 7.016, 13.607], [8.391, 5.071, 17.49], [8.452, 7.516, 22.729], [6.691, 5.033, 20.975], [3.76, 3.666, 16.844], [8.44, 0.9, 21.252], [1.441, 6.139, 21.25], [3.211, 7.762, 18.598], [4.935, 2.262, 22.734], [8.443, 3.713, 19.011], [4.947, 7.513, 22.727], [8.441, 4.71, 22.786], [10.191, 5.026, 20.965], [6.701, 6.451, 17.242], [6.697, 8.81, 22.357], [10.187, 3.556, 22.357], [1.443, 9.953, 22.771], [3.033, 0.413, 13.352], [5.714, 5.536, 13.368], [3.897, 1.647, 14.966], [4.232, 6.89, 13.844], [6.745, 1.196, 17.154], [1.244, 4.942, 16.597], [1.33, 1.187, 19.192], [7.531, 6.138, 11.728], [4.786, 0.176, 16.886], [0.114, 8.951, 16.7]]}, "structure_after_r2SCAN": {"cell_angstrom": [10.5, 10.5, 28.0], "elements": "Si O Si O O O O O O Si O O O O Si Si O Si O Si O O O O Si O Si Si O O Si O O Si Si Si O O O Si O Si O O O Si Si Si Si O O O O O O O O O O O Si Si O O Si O O Si O O O O O O O Hf Hf O O Hf O O O Hf O O Hf O Hf O O Hf O Hf O O Hf Hf O O Hf O O Hf O O O O Hf Hf Hf O O O O O Hf O Hf O O O O O O O O Hf Hf O O O Hf Hf Hf O O O O O O Hf Hf O Sm Sm O O O Sm O O Sm O", "tags": "0001010000110101000111100111100111110110010100100001100100011101111000111121211111212121212121111122121121212222111221222221121112212212122212221111111111", "positions_angstrom": [[9.522, 5.212, 6.433], [1.116, 10.161, 7.644], [8.882, 2.516, 6.427], [2.697, 9.56, 11.79], [2.77, 6.05, 5.601], [8.142, 2.147, 12.28], [8.828, 3.955, 5.65], [6.67, 3.954, 8.999], [2.35, 8.626, 5.719], [1.227, 9.735, 6.054], [1.406, 9.991, 14.435], [9.811, 5.84, 12.637], [7.623, 1.512, 6.16], [4.195, 8.349, 9.988], [9.323, 7.994, 6.373], [3.353, 4.475, 9.179], [2.025, 3.406, 5.339], [4.542, 7.228, 8.884], [2.175, 1.933, 7.389], [3.344, 3.718, 14.96], [9.135, 1.498, 10.067], [1.028, 1.905, 9.616], [2.714, 2.262, 11.716], [5.944, 7.46, 8.065], [6.15, 8.318, 6.685], [4.588, 4.803, 14.745], [9.066, 5.846, 11.241], [10.429, 8.031, 9.413], [2.81, 0.058, 9.347], [8.635, 5.38, 7.801], [1.447, 2.0, 5.932], [7.394, 10.389, 10.836], [6.011, 2.114, 10.911], [0.197, 8.951, 14.832], [9.242, 2.624, 11.203], [1.59, 2.876, 10.83], [1.71, 0.561, 5.211], [4.225, 3.144, 9.397], [6.633, 8.233, 13.451], [3.375, 7.465, 6.169], [9.518, 6.581, 5.591], [6.915, 1.107, 11.815], [7.717, 8.217, 6.265], [4.316, 5.751, 9.534], [3.365, 7.484, 7.795], [2.111, 4.739, 6.315], [2.78, 9.185, 10.266], [8.258, 4.146, 8.776], [6.875, 0.624, 7.326], [3.033, 4.495, 7.61], [9.944, 7.774, 7.879], [6.174, 0.419, 13.042], [0.186, 3.021, 11.704], [5.924, 9.937, 6.778], [8.842, 2.826, 8.024], [9.652, 9.356, 9.963], [4.935, 7.755, 5.714], [0.576, 4.932, 6.813], [10.242, 9.147, 5.685], [1.49, 8.242, 9.742], [8.568, 10.505, 9.731], [5.729, 2.663, 9.419], [5.98, 1.523, 8.318], [9.85, 6.676, 10.116], [6.126, 9.628, 14.118], [8.863, 4.208, 10.384], [9.475, 8.841, 13.802], [1.67, 0.915, 8.542], [10.326, 1.927, 6.055], [8.086, 10.448, 8.171], [2.041, 4.296, 10.114], [4.516, 9.679, 14.51], [8.143, 6.77, 18.697], [2.672, 9.431, 16.629], [1.103, 5.079, 22.387], [1.1, 10.794, 17.185], [8.108, 6.524, 20.857], [6.96, 9.974, 15.438], [4.804, 9.254, 18.03], [9.894, 7.999, 18.167], [7.656, 5.884, 14.725], [9.882, 1.439, 16.752], [6.351, 2.689, 20.381], [9.835, 2.994, 18.195], [1.096, 2.636, 22.324], [1.03, 7.535, 14.869], [2.851, 3.932, 21.963], [1.164, 6.84, 18.501], [6.353, 3.938, 21.967], [9.579, 4.174, 16.484], [4.606, 10.33, 22.383], [2.84, 2.934, 18.318], [9.85, 7.931, 20.366], [2.952, 8.169, 14.893], [8.135, 1.498, 18.707], [8.06, 9.275, 18.042], [8.134, 0.429, 16.924], [4.729, 5.464, 17.07], [6.356, 10.658, 20.57], [8.108, 10.336, 22.381], [6.361, 2.953, 18.309], [2.856, 5.402, 20.571], [1.034, 9.332, 18.551], [6.366, 8.095, 18.305], [9.852, 10.658, 20.56], [6.344, 4.309, 16.759], [2.85, 2.681, 20.375], [9.603, 6.828, 16.57], [4.606, 1.273, 20.861], [9.856, 9.185, 21.949], [1.103, 1.27, 20.848], [9.844, 2.685, 20.37], [2.591, 1.568, 16.828], [4.549, 6.786, 18.729], [1.892, 4.162, 14.459], [8.104, 2.643, 22.333], [4.606, 6.521, 20.86], [4.595, 1.605, 18.677], [2.857, 9.184, 21.953], [6.366, 7.937, 20.375], [2.859, 7.93, 20.371], [2.858, 10.654, 20.563], [4.6, 5.082, 22.391], [1.095, 4.023, 18.194], [3.212, 6.904, 16.462], [1.105, 7.888, 22.319], [4.601, 4.136, 18.609], [8.472, 7.137, 13.565], [8.053, 5.472, 16.901], [8.115, 7.893, 22.332], [6.355, 5.409, 20.578], [3.178, 4.1, 16.598], [8.104, 1.277, 20.855], [1.105, 6.516, 20.853], [2.854, 8.124, 18.229], [4.598, 2.639, 22.337], [8.116, 4.082, 18.529], [4.611, 7.889, 22.33], [8.105, 5.087, 22.388], [9.854, 5.403, 20.567], [6.274, 6.881, 16.752], [6.361, 9.186, 21.959], [9.851, 3.933, 21.959], [1.106, 10.33, 22.374], [2.942, 0.729, 13.246], [5.558, 6.05, 13.293], [3.897, 2.217, 14.664], [3.832, 7.236, 13.483], [6.551, 1.636, 16.77], [1.0, 5.35, 16.25], [1.043, 1.549, 18.785], [7.583, 6.349, 11.667], [4.569, 0.529, 16.604], [-0.361, 9.416, 16.311]]}, "notes_on_the_results": {"known_limit": "Where our DFT code holds a lanthanide's 4f shell in the core, it uses pslibrary's PAW files with an added f projector. That projector was set by agreement with VASP, so a repeat in VASP isn't wholly independent. "}, "run_times": ["melt and quench of 2 cells with the learned potential PET-MAD, 64 runs (154 atoms): 2,962 to 6,970 s each on 4 vCPUs (AMD EPYC).", "r²SCAN relaxation in our DFT code, 128 runs (154 atoms): 125 to 928 s each on 16 vCPUs (AMD EPYC, Intel Xeon).", "HSE06 single point in our DFT code, 4 runs (154 atoms): 391 to 704 s each on 16 vCPUs (AMD EPYC, Intel Xeon)."]}